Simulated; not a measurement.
{"film": "amorphous In–Ga oxide (In:Ga = 2:1)", "defect": "two added H, from a split H₂", "method": "Plane-wave PAW DFT in VASP 6.6.1, with the potentials In_d, Ga_d_GW, Zn, O and H, at 450 eV, in a periodic amorphous cell of about 72 metal atoms, made self-consistent at the one k-point (¼, ¼, ¼). Each run begins with a rough one in PBEsol, which in a charged cell gives a BRMIX warning, as it starts from neutral atoms. Every run is a single point at a structure that r²SCAN relaxed in our DFT code, in a cell that a learned potential had quenched. A defect's structure is a minimum from a search about one site. It needn't be the lowest there, nor its charge the stable one. The cell has one defect for about 100 O, and a uniform background cancels any charge. Its O are matched to the perfect film's by the least movement, which also names any vacant site, and a distance from the defect is from the nearest of that site and its H. r²SCAN and LAK are meta-GGAs, and HSE06 is a screened hybrid. A quadrupole coupling, as NMR sees it, is C_Q = eQV_zz/h, where V_zz is the largest principal value in size of the electric field gradient at the nucleus, with the atoms at rest and no spin. η is that tensor's asymmetry, from 0 to 1, and near 1 the sign of C_Q means little. Q is 2.85783 for ²H, −25.58 for ¹⁷O, 772 for ¹¹⁵In, 107 for ⁷¹Ga and 122 for ⁶⁷Zn, in mb (Pyykkö, Mol. Phys. 116, 1328, 2018), the last good to 8%. The cores are frozen, so their polarisation is left out. The atoms described are any H, any hydroxyl's O, the nearest metal to any H on metal and, where electrons are trapped, the nearby metal or pair of metals whose spheres gain most s electrons in r²SCAN. Beside an H, those must also match the metals that hold the electrons in our DFT code. If that leaves no O or no metal, the most changed one is added, which is that within 4 Å whose 1s level the defect moves most, up or down. In, Ga and Zn count as bonded to O within 2.65, 2.35 and 2.5 Å, and to H within 2.45, 2.2 and 2.25, and H to O within 1.3.", "film's_making": "The film is modelled by 8 cubic, periodic and stoichiometric cells of 180 atoms, with no surface and no hydrogen of their own. A learned potential cooled each from a melt, at 10 K/ps from 1,900 to 700 K, at no pressure. r²SCAN relaxed the cells to zero pressure, though a cube keeps a shear stress of about 1 GPa, and aged them: it put a vacancy (neutral, and +2) or a proton at each O, or a hydride beside each metal atom, relaxed, undid that and relaxed again, and kept any form that was over 0.04 eV lower with no O–O or metal–metal bond. A wider search can still find lower ones. A sputtered or ALD film isn't made so, and its structure may differ.", "known_errors": "Against PySCF's r²SCAN with all electrons in 11 small molecules, the gradients at In, Ga and Zn were on average 10 to 12% too small with the usual potentials, and 2 to 4% with semicore ones, which free the next s and p shells. With either they were about 4% too small at O, and 3% too large at H. In four cells of amorphous InGaZnO₄, semicore potentials raised In's by 10%, Ga's by 9% and Zn's by 4%. No value here is corrected for that. In five defects' cells with the usual potentials, a cutoff of 600 eV or four k-points moved an element's in r²SCAN by under 1% on average. No larger cell was tried, and no second code has repeated a film.", "lab_check": "Against seven measured couplings of Zn, Ga and O in crystalline oxides and hydroxides, r²SCAN's median miss was 20%, which misses our bar of 15%, LAK's 20% and HSE06's 18%. r²SCAN's were 20 to 26% too small at three Ga, 43% at the one Zn, and up to 17% too large at three O. With semicore potentials, which we tried afterwards, its median miss was 18%. We found none at In or H, or in a film.", "series": "Quadrupole couplings: split H₂ molecules in amorphous In–Ga oxide (In:Ga = 2:1)", "cell": {"name": "cell 6, site 177", "atoms_with_no_defect": "In48 Ga24 O108", "side_Å": 13.28, "film's_density_g/cm³": 6.44}, "charge": "0", "hydrogen_is": "one H on metal and a hydroxyl", "atoms_within_4_Å_of_the_defect_or_described_below,_by_their_numbers_in_this_cell,_xyz_in_Å": "H 180: 0.00 0.00 0.00; H 181: -0.57 -0.67 1.14; O 136: 0.61 0.34 -0.70; In 39: -0.80 -2.48 0.95; O 177: -0.02 2.46 0.76; Ga 69: 1.70 1.94 0.09; O 124: 0.83 -2.47 2.41; In 22: 1.52 -0.61 2.89; In 44: 1.80 -1.07 -1.78; O 84: -2.40 -2.12 -0.32; In 20: -0.33 1.47 -2.41; O 176: 1.90 1.19 1.99; O 175: -2.16 0.44 -2.24; O 119: -0.13 0.60 4.03; O 149: 0.46 -2.67 -1.79; O 91: -1.90 -3.34 2.51; O 120: -3.07 0.94 2.69; In 42: -3.50 -0.40 -0.61; In 23: 0.15 2.32 2.83; O 85: 3.24 1.09 -0.94; O 87: 1.35 2.75 -1.82; O 90: 1.38 0.20 -3.35; O 153: 0.11 -4.35 0.42; In 26: -2.32 0.09 4.51; In 6: -0.13 -3.02 4.28; O 145: 3.48 -1.68 -0.87", "nuclei": [{"nucleus": "²H of atom 180", "is": "a hydroxyl's H", "neighbours_(and_how_many_O_each_metal_has)": "nearest O at 0.990 and 2.58 Å; its O has Ga at 2.09 Å (6 O), In at 2.14 Å (4 O), In at 2.26 Å (6 O); H at 1.44 Å", "C_Q_MHz": {"r²SCAN": 0.226, "LAK": 0.223, "HSE06": 0.228}, "η": {"r²SCAN": 0.01, "LAK": 0.02, "HSE06": 0.01}}, {"nucleus": "²H of atom 181", "is": "an H on metal", "neighbours_(and_how_many_O_each_metal_has)": "In at 1.83 Å (4 O); nearest O at 2.41 and 2.62 Å; H at 1.44 Å", "C_Q_MHz": {"r²SCAN": 0.041, "LAK": 0.042, "HSE06": 0.041}, "η": {"r²SCAN": 0.33, "LAK": 0.32, "HSE06": 0.34}}, {"nucleus": "¹⁷O of atom 136", "is": "a hydroxyl's O", "neighbours_(and_how_many_O_each_metal_has)": "Ga at 2.09 Å (6 O), In at 2.14 Å (4 O), In at 2.26 Å (6 O); H at 0.990 Å", "from_the_defect_Å": 0.99, "in_the_perfect_film": "In at 2.08 Å (5 O), In at 2.16 Å (5 O), In at 2.20 Å (6 O)", "moved_from_there_Å": 1.66, "in_the_perfect_film_in_r²SCAN": {"C_Q_MHz": 4.3, "η": 0.41}, "C_Q_MHz": {"r²SCAN": -4.57, "LAK": -4.71, "HSE06": -4.62}, "η": {"r²SCAN": 0.23, "LAK": 0.2, "HSE06": 0.25}}, {"nucleus": "¹¹⁵In of atom 39", "is": "the nearest metal to an H on metal", "neighbours": "O at 2.08, 2.09, 2.14 and 2.19 Å; H at 1.83 Å; nearest metal In at 3.29 Å", "from_the_defect_Å": 1.83, "in_the_perfect_film": "O at 2.07, 2.15, 2.16, 2.16 and 2.20 Å; nearest metal In at 3.24 Å", "moved_from_there_Å": 0.28, "in_the_perfect_film_in_r²SCAN": {"C_Q_MHz": 231, "η": 0.57}, "C_Q_MHz": {"r²SCAN": 247, "LAK": 242, "HSE06": 259}, "η": {"r²SCAN": 0.44, "LAK": 0.44, "HSE06": 0.45}}], "other_atoms_within_4_Å": {"columns": "the atom (and its neighbours), its distance from the defect in Å, C_Q in MHz in the perfect film in r²SCAN, the same here in r²SCAN, LAK and HSE06, and η here in r²SCAN", "rows": ["O 177 (In2Ga) 2.58 3.78 4.51 4.14 4.75 0.09", "Ga 69 (6 O, was 5 O) 2.58 -19.3 -11.3 -11.4 -11.7 0.80", "O 124 (In4) 2.61 -1.80 -2.93 2.74 -3.11 0.97", "In 22 (5 O, was 6 O) 2.72 281 -322 -320 -343 0.14", "In 44 (4 O, was 5 O) 2.75 209 -297 -294 -318 0.73", "O 84 (In3) 2.76 5.84 5.07 4.62 5.33 0.55", "In 20 (6 O, was 5 O) 2.84 -179 138 138 146 0.92", "O 176 (In2Ga, was In2Ga2) 3.00 -2.77 -3.94 3.69 -4.17 0.95", "O 175 (In3Ga) 3.14 -2.62 -2.06 -1.91 -2.17 0.81", "O 119 (In3Ga) 3.18 2.16 2.25 2.16 2.33 0.69", "O 149 (In2Ga) 3.24 4.58 4.25 4.01 4.46 0.79", "O 91 (In4) 3.27 3.64 3.09 2.85 3.26 0.36", "O 120 (In2Ga) 3.35 3.26 3.48 3.19 3.68 0.30", "In 42 (5 O) 3.43 265 -305 -302 -322 0.82", "In 23 (5 O) 3.51 236 202 198 211 0.56", "O 85 (In2Ga2) 3.54 -4.42 -3.30 -3.16 -3.36 0.37", "O 87 (In3Ga) 3.56 2.20 1.49 1.43 -1.55 0.98", "O 90 (In3Ga, was In3) 3.63 3.73 3.17 2.99 3.27 0.47", "O 153 (In3) 3.81 4.43 5.20 4.90 5.44 0.41", "In 26 (6 O) 3.87 143 170 167 179 0.65", "In 6 (6 O) 3.94 249 239 236 250 0.85", "O 145 (In2Ga) 3.96 5.90 6.02 5.45 6.35 0.41"]}, "run_times": ["r²SCAN ground state, with core levels and field gradients, in VASP, 2 runs (180 to 182 atoms): 545 to 605 s each on 16 vCPUs (Intel Xeon).", "LAK ground state, with core levels and field gradients, in VASP (182 atoms): 886 s on 16 vCPUs (AMD EPYC).", "HSE06 ground state, with core levels and field gradients, in VASP (182 atoms): 4,128 s on 16 vCPUs (AMD EPYC)."]}